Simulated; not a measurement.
{"formula": "Ni3Cu4Zn2", "space_group": "C2/m", "property": "electric field gradients and quadrupole couplings", "method": {"name": "r²SCAN", "program": "our DFT code", "known_error": "In our tests on 74 crystals, 83 quadrupole couplings of various elements lay typically 10% from the measured ones, and within 25% four times in five, though small ones can be far off."}, "notes": ["The gradients are for atoms at rest. Vzz is the tensor's principal value of largest size. A coupling is the size of eQVzz/h, for the isotope's tabulated quadrupole moment Q (Stone, IAEA, INDC(NDS)-0833, 2021). A site's number counts its element's sites in the structure's order."], "caution": "Some of these results are doubtful; see the notes after them.", "structure": {"cell": {"a": 7.977, "b": 3.586, "c": 7.567, "beta": 108.77}, "sites": [["Ni", "2a", 0, 0, 0], ["Ni", "4i", 0.3346, 0, 0.4451], ["Cu", "4i", 0.0023, 0, 0.3373], ["Cu", "4i", 0.3341, 0, 0.111], ["Zn", "4i", 0.3319, 0, 0.7745]], "relaxed_in": "r²SCAN", "starting_structure": "a calculated one from the Alexandria database"}, "values": {"sites": {"Ni1": {"Vzz_1e21_V_per_m2": -2.16, "asymmetry": 0.08, "isotope": "61Ni", "quadrupole_coupling_size_MHz": 8.45, "highest_NQR_line_MHz": 4.23}, "Ni2": {"Vzz_1e21_V_per_m2": -1.43, "asymmetry": 0.79, "isotope": "61Ni", "quadrupole_coupling_size_MHz": 5.61, "highest_NQR_line_MHz": 3.09}, "Cu1": {"Vzz_1e21_V_per_m2": 0.95, "asymmetry": 0.84, "Vzz_axis": "at 65° to its shortest bond (to Cu)", "isotope": "63Cu", "quadrupole_coupling_size_MHz": 5.06, "highest_NQR_line_MHz": 2.81}, "Cu2": {"Vzz_1e21_V_per_m2": 0.18, "asymmetry": 0.08, "Vzz_axis": "at 25° to its shortest bond (to Ni)", "isotope": "63Cu", "quadrupole_coupling_size_MHz": 0.972, "highest_NQR_line_MHz": 0.486}, "Zn": {"Vzz_1e21_V_per_m2": 1.41, "asymmetry": 0.34, "isotope": "67Zn", "quadrupole_coupling_size_MHz": 4.15, "highest_NQR_line_MHz": 1.22}}}, "ground_state": {"method": "r²SCAN", "program": "our DFT code", "energy_above_hull_meV_per_atom": 47, "magnetic_order": "none"}, "notes_on_the_results": {"notes": ["At Cu2, a coarser mesh of k-points changes the gradient by 13%.", "By Löwdin's projections, Cu1's d orbitals hold 9.78 electrons, and dxy + dx²−y² − (dxz + dyz)/2 − dz² is +0.01, with z along the axis of Vzz; Cu2's d orbitals hold 9.80 electrons, and dxy + dx²−y² − (dxz + dyz)/2 − dz² is 0.00, with z along the axis of Vzz. These counts move charge from anions to cations, so they compare only between sites with like neighbours, and to about 0.03 electron. A positive imbalance makes Vzz more positive, but uneven p orbitals, which aren't counted, often outweigh it.", "The gradient at Ni1 and Ni2 is less sure than the known error says. In our repeats of gradients over 0.3 × 10²¹ V/m² that passed our other checks, our DFT code's and VASP's sizes differed by over a quarter at 17 of 48 sites of Ni and 12 of 44 of Ir, against 4% of all others.", "At Ni1, Ni2 and Zn, a coarser mesh of k-points may change the gradient by up to a quarter, or by 0.04 × 10²¹ V/m² where it is small.", "Where the asymmetry is near 1, Vzz's sign and axis say little."]}, "run_times": {"this_property": ["Our DFT code, r²SCAN single point with electric field gradients, 2 runs (9 atoms): 32 s (1,944 k-points) and 71 s (3,920 k-points) on 16 vCPUs (AMD EPYC).", "Our DFT code, r²SCAN single point (9 atoms, 980 k-points): 23 s on 16 vCPUs (AMD EPYC).", "Together these used 34 vCPU-minutes."]}}